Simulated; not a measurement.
{"formula": "NiV3(PO4)4", "space_group": "Pm", "property": "band gap and magnetic moments under pressure", "method": {"name": "r²SCAN+U (U = 2.4 eV on Ni and 1 eV on V), from cells of slightly less and more volume with the shape and atoms relaxed, at 0 K", "program": "dft", "known_error": "In our tests of r²SCAN on nine mostly stiff crystals without moments, the gap's dE/d ln V was on average 1.0 eV from the measured one and its dE/dP 7 meV per GPa, though a soft crystal's error per GPa can be many times that, and those tests say nothing of a magnet's slopes."}, "notes": ["The remaining notes are on the crystal's structure and ground state.", "In our tests on oxides, the gap in r²SCAN with a U missed measured ones by 0.5 eV on average, and was about as often too wide as too narrow.", "r²SCAN+U can choose the wrong magnetic order, or give one to a crystal that really has none."], "caution": "Some of these results are doubtful; see the notes after them.", "structure": {"cell": {"a": 4.795, "b": 5.737, "c": 9.833, "beta": 90.39}, "sites": [["Ni", "1a", 0.0184, 0, 0], ["V", "1a", 0.4325, 0, 0.5057], ["V", "1b", 0.5211, 0.5, 0.0506], ["V", "1b", 0.9304, 0.5, 0.5419], ["P", "1a", 0.5409, 0, 0.1831], ["P", "1a", 0.8629, 0, 0.6831], ["P", "1b", 0.0823, 0.5, 0.8709], ["P", "1b", 0.3596, 0.5, 0.3646], ["O", "1a", 0.1712, 0, 0.6515], ["O", "1a", 0.2312, 0, 0.1672], ["O", "1a", 0.6269, 0, 0.3312], ["O", "1a", 0.8024, 0, 0.8317], ["O", "1b", 0.1187, 0.5, 0.7185], ["O", "1b", 0.294, 0.5, 0.2125], ["O", "1b", 0.6698, 0.5, 0.3906], ["O", "1b", 0.7708, 0.5, 0.9013], ["O", "2c", 0.2402, 0.2968, 0.9439], ["O", "2c", 0.2115, 0.2928, 0.4384], ["O", "2c", 0.684, 0.2126, 0.1066], ["O", "2c", 0.713, 0.2073, 0.6058]], "relaxed_in": "r²SCAN+U (U = 2.4 eV on Ni and 1 eV on V)", "starting_structure": "a calculated one from the Materials Project"}, "values": {"gap_slope_with_pressure_meV_per_GPa": -0.5, "gap_slope_with_log_volume_eV": 0.04, "least_direct_gap_slope_with_log_volume_eV": -0.16, "log_moment_slope_with_log_volume": 0.08, "hydrostatic_bulk_modulus_GPa": 71.7}, "ground_state": {"method": "r²SCAN+U", "program": "dft", "energy_above_hull_meV_per_atom": 46, "band_gap_eV": 0.16, "magnetic_order": "ferromagnetic"}, "notes_on_the_results": {"notes": ["With 1% less and more volume (steps of 0.01 in ln V), and the shape and atoms relaxed, in the same magnetic order, the pressure changes by +0.73 and −0.71 GPa, which is a bulk modulus of 71.7 GPa. Each 1% of volume changes a by 0.35%, b by 0.37% and c by 0.28%, and the angles too.", "The r²SCAN+U gap changes by 0 meV when squeezed and by +1 meV when stretched, so dE/d ln V is 0.04 eV and dE/dP is −0.5 meV per GPa.", "The least direct gap changes by +2 meV when squeezed and by −1 meV when stretched, so its dE/d ln V is −0.16 eV and its dE/dP is 2.3 meV per GPa.", "The integral of the spin density's size, which is 0.31 μB per atom, changes by −0.08% when squeezed and by +0.08% when stretched, so d ln m/d ln V is 0.08. The net moment doesn't change.", "Its elastic constants give a hydrostatic bulk modulus of 67.8 GPa instead, so the modulus and any slopes are rough.", "A slope of under 1 eV in the volume is within the method's error, so even its sign is unsure."]}, "run_times": {"this_property": ["r²SCAN+U relaxation in a fixed cell, 7 runs (24 atoms, 144 k-points, spin-polarised): from 42 s (1 step) to 2.9 min (7 steps) on 16 vCPUs (AMD EPYC), summing to 14 min.", "r²SCAN+U single point with band energies, 3 runs (24 atoms, 144 k-points, spin-polarised): from 87 s to 99 s (both of those: bands at 165 k-points) on 16 vCPUs (AMD EPYC), summing to 4.6 min.", "Together these used 4.9 vCPU-hours."]}}